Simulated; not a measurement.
{"formula": "CuGa2Te4", "space_group": "P-42m", "property": "Bader charges", "method": {"name": "r²SCAN+rVV10, with Bader's analysis of the density", "program": "our DFT code", "known_error": "In our tests on over 100 crystals, our DFT code's and VASP's mean charges of an element differed by 0.01 e in the median, and by about 0.3 e at most, in perchlorates, where our DFT code's match a calculation with all the electrons."}, "notes": ["A Bader charge is not an oxidation state: in a salt it's usually smaller, and in an alloy it also counts how the atoms share the space.", "Our own script averages the atoms' charges, and gives any maximum of the density on a bond between two like atoms of a non-metal or metalloid to those atoms.", "Electrons between the atoms, as in an electride, count as an atom's unless the density has a maximum there.", "The values leave out spin–orbit coupling."], "structure": {"cell": {"a": 5.719, "c": 6.178}, "sites": [["Cu", "1a", 0, 0, 0], ["Ga", "2f", 0.5, 0, 0.5], ["Te", "4n", 0.2627, 0.2627, 0.2312]], "relaxed_in": "r²SCAN+rVV10", "starting_structure": "a calculated one from the Alexandria database"}, "values": {"mean_charges_e": {"Cu": 0.22, "Ga": 0.67, "Te": -0.39}, "mean_basin_volumes_Å3": {"Cu": 16.8, "Ga": 17.8, "Te": 37.4}}, "ground_state": {"method": "r²SCAN+rVV10", "program": "our DFT code", "energy_above_hull_meV_per_atom": 42, "magnetic_order": "none"}, "run_times": {"this_property": ["Our DFT code, r²SCAN+rVV10 single point with Bader charges (7 atoms, 432 k-points): 33 s on 4 vCPUs (AMD EPYC)."]}}